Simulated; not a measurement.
{"formula": "HfCo", "space_group": "Immm", "property": "Bader charges", "method": {"name": "r²SCAN, with Bader's analysis of the density", "program": "our DFT code", "known_error": "In our tests on over 100 crystals, our DFT code's and VASP's mean charges of an element differed by 0.01 e in the median, and by about 0.3 e at most, in perchlorates, where our DFT code's match a calculation with all the electrons."}, "notes": ["Sites are numbered by element in the order of the structure's list, and are given only where an element's atoms differ by 0.05 e or more.", "A Bader charge is not an oxidation state: in a salt it's usually smaller, and in an alloy it also counts how the atoms share the space.", "Our own script averages the atoms' charges, and gives any maximum of the density on a bond between two like atoms of a non-metal or metalloid to those atoms.", "Electrons between the atoms, as in an electride, count as an atom's unless the density has a maximum there.", "The values leave out spin–orbit coupling.", "The remaining notes are on the crystal's structure and ground state.", "r²SCAN puts the magnetic metals Cr, Fe and Co too low in energy beside many of their compounds, so one that has been made can seem unstable, most of all where that element is among its competing phases.", "r²SCAN can give a metal moments that are too large, or that the real one lacks, and can choose the wrong order."], "values": {"mean_charges_e": {"Hf": 1.39, "Co": -1.39}, "charges_of_unlike_sites_e": {"Hf1": 1.35, "Hf2": 1.41, "Co1": -1.06, "Co2": -1.55}, "mean_basin_volumes_Å3": {"Hf": 14.0, "Co": 17.5}}, "structure": {"cell": {"a": 3.157, "b": 4.212, "c": 14.205}, "sites": [["Hf", "2a", 0, 0, 0], ["Hf", "4j", 0.5, 0, 0.3262], ["Co", "2c", 0.5, 0.5, 0], ["Co", "4j", 0.5, 0, 0.143]], "relaxed_in": "r²SCAN", "starting_structure": "a calculated one from the Alexandria database"}, "ground_state": {"method": "r²SCAN", "program": "our DFT code", "energy_above_hull_meV_per_atom": 109, "magnetic_order": "antiferromagnetic"}, "notes_on_the_results": {"notes": ["The remaining notes are on the crystal's structure and ground state.", "The crystal lies 109 meV per atom above another structure of this formula, a measured one (COD 1525530) in space group Pm-3m."]}, "run_times": {"this_property": ["Our DFT code, r²SCAN single point with Bader charges (12 atoms, 480 k-points, spin-polarised): 42 s on 16 vCPUs (AMD EPYC)."]}}